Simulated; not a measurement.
{"formula": "Cu2HgSiTe2Se2", "space_group": "C2", "property": "point defect", "of": {"defect": "Mn on Cu's site"}, "method": {"name": "HSE06 supercell at one k-point, with the atoms held where r²SCAN+rVV10 left them after a search in PBEsol, and corrected for its size", "program": "VASP 6.6.1, with our DFT code for the band gap and the permittivities, and pydefect 0.10.1 for the correction", "known_error": "Twelve levels of V to Ni in five semiconductors, none an oxide or halide, lay 0.2 eV too near the valence band on average and up to 0.75."}, "notes": ["Where Mn has a partly filled d or f shell, its levels are less sure, since its structures and spins come from semilocal functionals, and a hybrid too can misplace such a shell.", "Only the nearest neighbours are listed, so longer bonds may be left out.", "The remaining notes are on the crystal's structure and ground state.", "r²SCAN+rVV10 puts Cu's and Ag's filled d levels too high, so such a compound's gap is typically 0.6 to 1.1 eV too narrow, and can close."], "caution": "Some of these results are doubtful; see the notes after them.", "values": {"host_band_gap_eV": 0.84, "stable_charges": [1, 0], "further_charges_may_be_stable": true, "transition_levels": [{"charges": "+1/0", "above_valence_band_eV": null, "below_conduction_band_eV": null}]}, "structure": {"cell": {"a": 12.661, "b": 5.932, "c": 5.909, "beta": 116.7}, "sites": [["Cu", "4c", 0.2499, 0, 0.2774], ["Hg", "2a", 0, 0.507, 0], ["Si", "2b", 0, 0.0332, 0.5], ["Te", "4c", 0.1391, 0.7859, 0.8607], ["Se", "4c", 0.1297, 0.2366, 0.4011]], "relaxed_in": "r²SCAN+rVV10", "starting_structure": "a calculated one from the Open Quantum Materials Database"}, "ground_state": {"method": "r²SCAN+rVV10", "program": "our DFT code", "energy_above_hull_meV_per_atom": 31, "magnetic_order": "none"}, "notes_on_the_results": {"notes": ["Charges from +4 to −2 were calculated, in a supercell of 48 atoms whose images lie 11.0 Å apart. There, at one mean-value k-point, away from Γ, VASP relaxed 40 defect structures with PBEsol, and then, with r²SCAN+rVV10, the best at each charge that the defect held. A relaxation stops, often at its first step in the second functional, once it is predicted to gain under 4 meV more in the first or 8 meV in the second, and that gain is counted. One that runs out of steps may have up to 50 meV left. The size correction (after Kumagai and Oba) uses a static permittivity of 12.4 to 15.8 by axis, from our DFT code's perturbation theory with r²SCAN. That functional gives this crystal a direct gap of only 0.25 eV, so the permittivity is a rough one, from a coarse k-mesh that avoids the points of high symmetry.", "VASP then ran HSE06 on five of the defect's structures and on the perfect cell, with the atoms held. Those are the states that were stable in r²SCAN or might become so, with any other spin that lay lowest in PBEsol but that neither of the two could hold, and the hybrid hasn't tested any other charge. The valence-band top is the perfect cell's highest level, moved by r²SCAN's step from its k-point to the true top, and the gap of 0.8 eV is HSE06's by our DFT code. These values leave out spin–orbit coupling, which narrows the ground state's gap by 0.06 eV.", "As the Fermi level rises through the gap, the defect's charge goes from +1 to 0. (+1/0) isn't settled: at a charge of 0, a further electron may well be held like the one before it, but this method can't show by how much. It isn't known whether the defect can turn negative.", "Counting from the valence-band top, the study from r²SCAN+rVV10's energies, in the same gap, has (+1/0) not settled.", "At a charge of +1, with five unpaired electrons and 98% of the atoms' spin on one Mn, it has 2 Se at 2.52 Å and 2 Te at 2.73 Å, where Cu had 2 Se at 2.41 Å and 2 Te at 2.56 Å.", "In HSE06 some of the charge is in a band at a charge of +4, +3, +2 and 0, so those are left out.", "These further numbers aren't settled. A state at a charge of 0 isn't counted, since some of the charge is in a band. If it is counted, then by HSE06's own states, at +4, +3, +2, +1 and 0, (+1/0) lies 0.51 eV inside the conduction band. The energy of so spread an electron depends on the cell. At its one k-point, the perfect crystal's lowest empty level lies 0.78 eV above the conduction-band bottom, and the electron gains up to 0.11 eV by exchange with itself."]}, "run_times": {"this_property": ["Our DFT code, r²SCAN single point, 2 runs (8 atoms): 9 s (48 k-points) and 23 s (200 k-points) on 4 vCPUs (AMD EPYC).", "Our DFT code, r²SCAN single point with band energies (8 atoms, 135 k-points, bands at 172 k-points): 20 s on 16 vCPUs (AMD EPYC).", "Our DFT code, r²SCAN single point with band energies (8 atoms, 135 k-points, bands at 5 k-points): 14 s on 4 vCPUs (AMD EPYC).", "Our DFT code, HSE06 single point with band energies, 2 runs (8 atoms, 75 k-points): 95 s (bands at 1 k-point) and 2.4 min (bands at 5 k-points) on 16 vCPUs (AMD EPYC).", "Our DFT code, HSE06 single point (8 atoms, 75 k-points): 59 s on 16 vCPUs (AMD EPYC).", "Our DFT code, r²SCAN single point with band energies (8 atoms, 5×5×5 k-mesh, bands at 4 k-points): 13 s on 4 vCPUs (AMD EPYC 9R45).", "Our DFT code, r²SCAN DFPT permittivity and Born charges with their ground state (8 atoms, 50 k-points): 7.2 min on 4 vCPUs (AMD EPYC 9R45).", "Our DFT code, r²SCAN DFPT Γ-point phonons with their ground state (8 atoms, 50 k-points): 57 min on 4 vCPUs (Intel Xeon 6975P-C).", "pydefect, finite-size charge corrections, 48 runs: 2 to 3 s each on 4 vCPUs, summing to 1.8 min.", "Its runs, timed or not, include those on the perfect crystal, and the semilocal search for the defect's structures."]}}